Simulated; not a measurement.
{"formula": "Tl3AsS4", "space_group": "Pnma", "property": "an insulator's gap by GW with its levels iterated, and r²SCAN's screening held", "method": {"name": "evGW₀, starting from the crystal as relaxed in r²SCAN+rVV10", "program": "VASP 6.6.1; our DFT code", "as_run": ["evGW₀, by VASP on top of our DFT code's G₀W₀, on the structure that r²SCAN+rVV10 relaxed in our DFT code, without spin–orbit coupling or phonons. The levels in G are iterated, while the orbitals and the screening stay r²SCAN's."], "by_quantity": ["band gap, least direct gap: evGW₀"], "in_general": "The quasiparticle levels are put back into the Green's function until they reproduce themselves, while the orbitals and the screening stay r²SCAN's. That suits s and p semiconductors, and fails where r²SCAN's bands are poor. Spin–orbit coupling and phonons are left out. On nine simple solids it missed measured gaps, with phonons' effect removed, by 0.1 eV on average and 0.4 at worst. Our DFT code calculates the first step and VASP the further cycles. Our own scripts extrapolate the first step in plane waves and k-points, add the cycles' change, and interpolate onto denser bands."}, "notes": ["evGW₀, by VASP on top of our DFT code's G₀W₀, on the structure that r²SCAN+rVV10 relaxed in our DFT code, without spin–orbit coupling or phonons. The levels in G are iterated, while the orbitals and the screening stay r²SCAN's.", "Convergence: the first step is our DFT code's, extrapolated in its k-mesh and basis, with a remainder that is fitted to higher cutoffs in small cells. What the cycles add to it is VASP's, on 2 k-points with the screening cut off at 100 eV. The numerical error is about ±0.10 eV, its largest part from interpolating between the mesh's k-points."], "structure": {"cell": {"a": 8.889, "b": 10.781, "c": 9.083}, "sites": [["Tl", "4c", 0.1121, 0.25, 0.1098], ["Tl", "8d", 0.0633, 0.5485, 0.3045], ["As", "4c", 0.2187, 0.25, 0.5271], ["S", "4c", 0.1936, 0.25, 0.7674], ["S", "4c", 0.494, 0.25, 0.0674], ["S", "8d", 0.1565, 0.5854, 0.9644]], "relaxed_in": "r²SCAN+rVV10", "starting_structure": "a measured one from the Crystallography Open Database"}, "values": {"band_gap_by_evGW₀_in_eV": 2.73, "least_direct_gap_by_evGW₀_in_eV": 2.77}, "notes_on_the_results": {"notes": ["Band gap by evGW₀: 2.73 eV, indirect, from the zone-boundary point k = (0, 0, 0.5) to a point near k = (0, 0, 0.17). At their nearest, the two edges' k-points lie 0.23 Å⁻¹ apart. The least direct gap is 2.77 eV, at a point near k = (0, 0, 0.17). Other k-points, in another valley or along a flat band, lie so near an edge in energy that whether the gap is direct is too close to tell. Taken at face value, the valence band is 0.05 eV lower at Γ than at the zone-boundary point k = (0, 0, 0.5). Here k is in the reciprocal axes of the conventional cell.", "Between the two edge states r²SCAN gives a gap of 1.71 eV, one step of GW from it gives 2.59 and evGW₀ gives 2.73.", "One step keeps only the share Z of the correction, 0.76 at the top and 0.78 at the bottom, and iterating the levels restores part of the rest.", "Spin–orbit coupling narrows r²SCAN's gap by 0.09 eV, which isn't included."], "on_the_method": {"caveats": ["The numerical error is about ±0.10 eV, its largest part from interpolating between the mesh's k-points."], "uncertainty_of_the_calculation": {"band gap": "0.1 eV"}}}, "run_times": {"this_calculation": ["Our DFT code, G₀W₀@r²SCAN quasiparticle energies with their ground state, 3 runs (32 atoms): from 20 s (1 k-point, 2,331 bands, 105 eV screening cutoff) to 2.7 min (1 k-point, 4,393 bands, 165 eV screening cutoff) on 16 vCPUs, summing to 4.4 min.", "Our DFT code, G₀W₀@r²SCAN quasiparticle energies with their ground state, 2 runs (32 atoms): 62 s (2×2×2 k-mesh, 2,132 bands, 100 eV screening cutoff) and 2.0 min (1 k-point, 8,490 bands, 260 eV screening cutoff) on 60 vCPUs (AMD EPYC).", "Our DFT code, G₀W₀@r²SCAN quasiparticle energies with their ground state (32 atoms, 1 k-point, 2,132 bands, 100 eV screening cutoff): 51 s on 4 vCPUs (AMD EPYC).", "Our DFT code, r²SCAN single point (32 atoms, 3×3×3 k-mesh): 26 s on 4 vCPUs (AMD EPYC).", "Our DFT code, r²SCAN single point (32 atoms, 54 k-points): 10 s on 16 vCPUs (AMD EPYC).", "Our DFT code, r²SCAN single point with band energies, 4 runs (32 atoms, 3×3×3 k-mesh): from 7 s (bands at 3 k-points) to 34 s (bands at 49 k-points) on 16 vCPUs, summing to 1.7 min.", "Our DFT code, r²SCAN+SOC single point with band energies (32 atoms, 3×3×3 k-mesh, with a search for the band edges over many further k-points): 48 s on 16 vCPUs (AMD EPYC)."]}}